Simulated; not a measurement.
{"formula": "Ca2AgSi3", "space_group": "Fmmm", "property": "Seebeck coefficient against doping and temperature", "of": {"carriers": "holes"}, "method": {"name": "Boltzmann equation at a constant relaxation time, on HSE06's bands with spin–orbit coupling, as our own script fitted them to its levels and r²SCAN's", "program": "The DFT code and BoltzTraP2 26.3.1", "known_error": "In our tests on five undoped semimetals at 300 K, it had the wrong sign in two, and missed the measured coefficients by 8 to 79 μV/K, while it gave another, Fe₂VAl, a false gap of about 1 eV. In later tests with the DFT code on ScAs and WSi₂, whose bands overlap by over 1 eV, it had the right signs, and missed their small coefficients by up to 7 μV/K. Our only test on a doped crystal whose bands overlap by over 0.1 eV in r²SCAN was Cu₃SbSe₄, which is really a semiconductor, and there it missed measured coefficients by up to 370 μV/K."}, "notes": ["Each mass is that of one parabolic band with as many holes and the same conductivity or Seebeck coefficient. Those are of the holes alone, and count the undoped crystal's own among them.", "The values without an axis are for grains of all orientations side by side.", "While one sign of carrier conducts, the coefficient depends on how the relaxation time changes with energy, and not on its length. The second set of values has scattering in proportion to the density of states, which in doped crystals missed measurements by more, nearly always falling short, and sometimes had the wrong sign. Among undoped semimetals it had the measured sign in CoSi, NbP, NbAs, TaAs and ScAs, but on r²SCAN's bands not in Fe₂VAl.", "Doping only moves the Fermi level in the static crystal's bands, which is crude at 10²¹ per cm³. Phonon drag and polarons are left out, and whether the crystal can be so doped or so heated isn't calculated."], "caution": "Some of these results are doubtful; see the notes after them.", "structure": {"cell": {"a": 8.295, "b": 8.657, "c": 14.351}, "sites": [["Ca", "8f", 0.25, 0.25, 0.25], ["Ca", "8h", 0, 0.2473, 0], ["Ag", "8i", 0, 0, 0.3334], ["Si", "8i", 0, 0, 0.162], ["Si", "16n", 0.2441, 0, 0.081]], "relaxed_in": "r²SCAN", "starting_structure": "a measured one from the Crystallography Open Database"}, "values": {"net_doping_per_cm3": [1e+18, 1e+19, 1e+20, 1e+21], "seebeck_coefficient_microvolt_per_K": {"300 K": [-3, -3, -3, -3], "600 K": [-6, -6, -6, -4], "900 K": [-10, -10, -10, -1]}, "seebeck_coefficient_with_scattering_by_density_of_states_microvolt_per_K": {"300 K": [-2, -2, -2, -18], "600 K": [-6, -6, -7, -25], "900 K": [-8, -8, -10, -29]}, "seebeck_coefficient_by_axis_microvolt_per_K": {"a": {"300 K": [-2, -2, -3, -8], "600 K": [-6, -7, -7, -12], "900 K": [-12, -12, -12, -14]}, "b": {"300 K": [6, 6, 6, 5], "600 K": [11, 11, 11, 12], "900 K": [16, 16, 16, 21]}, "c": {"300 K": [-11, -11, -11, -5], "600 K": [-20, -20, -20, -7], "900 K": [-28, -28, -27, -4]}}, "conductivity_over_relaxation_time_1e18_per_ohm_m_s": {"300 K": [91, 91, 90, 82], "600 K": [91, 91, 90, 83], "900 K": [91, 91, 90, 85]}, "conductivity_over_relaxation_time_by_axis_1e18_per_ohm_m_s": {"a": {"300 K": [130, 130, 130, 120], "600 K": [130, 130, 130, 120], "900 K": [130, 130, 130, 120]}, "b": {"300 K": [64, 64, 65, 74], "600 K": [64, 64, 65, 74], "900 K": [64, 64, 65, 74]}, "c": {"300 K": [75, 75, 73, 54], "600 K": [75, 75, 73, 58], "900 K": [76, 76, 74, 62]}}, "undoped_seebeck_coefficient_microvolt_per_K": {"300 K": -3, "600 K": -6, "900 K": -10}, "undoped_seebeck_coefficient_with_scattering_by_density_of_states_microvolt_per_K": {"300 K": -2, "600 K": -6, "900 K": -8}, "undoped_seebeck_coefficient_by_axis_microvolt_per_K": {"a": {"300 K": -2, "600 K": -6, "900 K": -12}, "b": {"300 K": 6, "600 K": 11, "900 K": 16}, "c": {"300 K": -11, "600 K": -20, "900 K": -28}}, "undoped_conductivity_over_relaxation_time_1e18_per_ohm_m_s": {"300 K": 91, "600 K": 91, "900 K": 91}, "undoped_conductivity_over_relaxation_time_by_axis_1e18_per_ohm_m_s": {"a": {"300 K": 130, "600 K": 130, "900 K": 130}, "b": {"300 K": 64, "600 K": 64, "900 K": 64}, "c": {"300 K": 75, "600 K": 75, "900 K": 76}}, "undoped_carriers_of_each_sign_per_cm3": {"300 K": 7.7e+20, "600 K": 7.8e+20, "900 K": 8.1e+20}, "fermi_level_below_the_valence_band_top_eV": {"300 K": [0.88, 0.88, 0.9, 1.08], "600 K": [0.88, 0.88, 0.9, 1.07], "900 K": [0.88, 0.88, 0.9, 1.07]}, "conductivity_mass_in_electron_masses": {"300 K": [0.49, 0.5, 0.51, 0.66], "600 K": [0.51, 0.51, 0.52, 0.67], "900 K": [0.53, 0.53, 0.54, 0.68]}, "seebeck_mass_in_electron_masses": {"300 K": [0.35, 0.35, 0.35, 0.34], "600 K": [0.34, 0.34, 0.34, 0.41], "900 K": [0.35, 0.35, 0.36, 0.49]}, "overlap_of_these_bands_eV": 1.43}, "ground_state": {"method": "r²SCAN", "program": "dft", "energy_above_hull_meV_per_atom": 0, "magnetic_order": "none"}, "notes_on_the_results": {"notes": ["The bands are r²SCAN's, corrected by a fit to HSE06's own levels at 56 k-points. Near the edges the fit misses a point that is left out of it by about 10 meV, on average.", "The bands have an overlap of 1.43 eV, against an overlap of 1.22 eV in r²SCAN with spin–orbit coupling. A narrow gap or an overlap can change much with the method, and these results with it. HSE06 was made self-consistent on a thin k-mesh, which can widen a narrow gap by about 0.05 eV.", "Within 0.3 eV of their top, the valence bands have maxima at the zone-boundary point k = (1, 0, 0) (one valley). Here k is in the reciprocal axes of the conventional cell. Valleys with a barrier of under 15 meV between them count as one.", "BoltzTraP2 interpolated the bands from 714 k-points that symmetry leaves distinct, and misses further points in and around the overlap by about 8 meV.", "If the real crystal has a gap, even HSE06 may leave it too narrow or closed, since the structure was relaxed without one, which can move the bonds that set it.", "The undoped crystal's own electrons and holes change the coefficient by 10 μV/K or more up to 10²¹ per cm³ at 300 K, up to 10²¹ at 600 K and up to 10²¹ at 900 K, and the second set's often at heavier doping and lower temperature too. Those values, of which some even have their sign reversed, hang on the overlap, and on giving electrons and holes the same relaxation time.", "The undoped values hang on the overlap, and the coefficient above all on the assumption that electrons and holes have the same relaxation time.", "No doping that was calculated gives the coefficient the carriers' own sign, so they have no power factor."]}, "run_times": {"this_property": ["r²SCAN+SOC single point with band energies, 10 runs (12 atoms, 200 k-points): from 19 s (bands at 7 k-points) to 98 s (bands at 131 k-points) on 16 vCPUs (AMD EPYC), summing to 7.3 min.", "Gaussian-process model of a hybrid's correction to the bands, 4 runs: 1 to 2 s each on 4 vCPUs (AMD EPYC), summing to 6 s.", "HSE06+SOC single point with band energies, 3 runs (12 atoms, 16 k-points, light settings): from 7.8 min (bands at 15 k-points) to 11 min (bands at 19 k-points) on 16 vCPUs (AMD EPYC), summing to 27 min.", "BoltzTraP2, band interpolation and Boltzmann transport (12 atoms, 13 bands, 714 irreducible k-points): 20 s on 4 vCPUs (AMD EPYC).", "BoltzTraP2, band interpolation and search for valleys (12 atoms, 13 bands, 714 irreducible k-points): 13 s on 4 vCPUs (AMD EPYC).", "Together these used 9.2 vCPU-hours."]}}